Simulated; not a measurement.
{"formula": "NaGaCr2O8", "space_group": "C2/m", "property": "surface energy and band edges", "of": {"face": "(1 1 0)", "termination": "half a plane of O, with Cr at 1.67 Å, half a plane of O at 2.04 Å and 2 O at 2.30 Å beneath it as cut"}, "method": {"name": "r²SCAN on a slab, with HSE06 for the band edges that are marked so", "program": "dft", "known_error": "In our tests on ten faces, ionisation energies were on average 0.4 eV off in HSE06 and 0.8 in r²SCAN, and up to 1.1 and 1.7 too low (MgO), and seven faces' affinities 0.3 and 0.4 eV off on average, and up to 0.9 and 1.2; the surface energy is untested."}, "notes": ["The band edges are the crystal's own, and leave out the face's states in the gap.", "The cut isn't flat, but goes round some atoms.", "The cut breaks 5.8 Ga–O (1.96 Å) and 5.8 Na–O (2.43 Å) bonds per nm², for the two new faces together.", "The slab is bare and stoichiometric. A learned potential (PET-OMat) chose its cut and starting positions, from which r²SCAN relaxed it, with its middle held. A reconstruction may have been missed.", "The remaining notes are on the crystal's structure and ground state.", "The gap in r²SCAN is typically 20 to 30% too narrow, by our tests."], "values": {"surface_energy_J_per_m2": 0.58, "ionisation_energy_eV": 9.56, "electron_affinity_eV": 7.06, "ionisation_energy_hse06_eV": 10.34, "electron_affinity_hse06_eV": 6.73, "gap_at_face_eV": 1.69, "filled_surface_states_above_valence_top_eV": 0.81, "tensile_surface_stress_averaged_over_directions_N_per_m": 0.3, "outer_atoms_move_out_from_slab_middle_A": {"O": -0.11}}, "structure": {"cell": {"a": 8.435, "b": 5.461, "c": 6.819, "beta": 90.57}, "sites": [["Na", "2a", 0, 0, 0], ["Ga", "2c", 0, 0, 0.5], ["Cr", "4i", 0.3624, 0, 0.7254], ["O", "4i", 0.2295, 0, 0.5501], ["O", "4i", 0.281, 0, 0.934], ["O", "8j", 0.026, 0.2474, 0.294]], "relaxed_in": "r²SCAN", "starting_structure": "a calculated one from the Materials Cloud three-dimensional crystals database, as copied in the data set Massive Atomic Diversity", "slab": {"atoms": 60, "thickness_A": 22.9, "surface_cell": {"a": 5.02, "b": 6.82, "gamma": 90.5}}}, "ground_state": {"method": "r²SCAN", "program": "dft", "energy_above_hull_meV_per_atom": 0, "magnetic_order": "none"}, "run_times": {"this_property": ["The learned potential PET-OMat, first guess at the structure, which DFT may not use (12 atoms): 10 s on 4 vCPUs (AMD EPYC).", "The learned potential PET-OMat, screening and relaxations of candidate slabs, 3 runs (at most 128 atoms): from 1.7 min (1 face) to 7.8 min (12 faces) on 16 vCPUs (AMD EPYC), summing to 12 min.", "r²SCAN relaxation in a fixed cell, 6 runs (cell with vacuum, 6 steps): from 18 s (36 atoms, 12 k-points) to 81 s (72 atoms, 8 k-points) on 16 vCPUs (Intel Xeon), summing to 3.9 min.", "r²SCAN single point, 7 runs (cell with vacuum): from 10 s (36 atoms, 12 k-points) to 49 s (72 atoms, 12 k-points) on 16 vCPUs, summing to 4.0 min.", "r²SCAN single point, 5 runs: from 19 s (12 atoms, 72 k-points) to 38 s (48 atoms, 6 k-points, cell with vacuum) on 4 vCPUs (Intel Xeon), summing to 2.3 min.", "r²SCAN single point with band energies, 3 runs (cell with vacuum): from 73 s (60 atoms, 12 k-points, bands at 29 k-points) to 2.7 min (72 atoms, 8 k-points, bands at 22 k-points) on 16 vCPUs (Intel Xeon), summing to 5.4 min.", "r²SCAN single point with band energies, 2 runs (12 atoms, bands at 1 k-point): 11 s (48 k-points) and 13 s (75 k-points) on 4 vCPUs (Intel Xeon).", "HSE06 single point with band energies (12 atoms, 75 k-points, bands at 5 k-points): 13 s on 16 vCPUs (AMD EPYC).", "HSE06 single point, 3 runs (6 k-points, cell with vacuum): from 2.2 min (36 atoms) to 2.7 min (48 atoms) on 16 vCPUs (Intel Xeon), summing to 7.3 min.", "Together these used 9.0 vCPU-hours.", "These runs were for 3 cuts of its faces together."]}}